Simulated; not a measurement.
{"formula": "C7H4F2O2", "space_group": "P2_1/c", "property": "effective masses", "method": {"name": "r²SCAN+rVV10 without spin–orbit coupling or phonons, as the bare bands' conductivity masses, averaged over each edge's carriers at 300 K", "program": "The DFT code and BoltzTraP2 26.3.1"}, "notes": ["A carrier's mass is the harmonic mean over directions.", "The distance to the next band is the least at one k-point, among the states within 0.1 eV of the edge.", "Values are capped at 50 mₑ. A heavier mass is only rough, and the interpolation's noise can make it far too light.", "Coordinates of k are in the reciprocal axes of the conventional cell.", "The remaining notes are on the crystal's structure and ground state.", "In a crystal of molecules, the gap in r²SCAN+rVV10 was typically 35 to 45% narrower than by G₀W₀ in our tests."], "structure": {"cell": {"a": 3.567, "b": 6.325, "c": 26.256, "beta": 89.35}, "sites": [["C", "4e", 0.0786, 0.1664, 0.1274], ["C", "4e", 0.1547, 0.1116, 0.1776], ["C", "4e", 0.1545, 0.0254, 0.0884], ["C", "4e", 0.307, 0.5846, 0.6874], ["C", "4e", 0.3092, 0.6741, 0.5982], ["C", "4e", 0.3851, 0.7274, 0.6486], ["C", "4e", 0.3956, 0.6808, 0.0557], ["H", "4e", 0.0431, 0.6812, 0.8809], ["H", "4e", 0.099, 0.2184, 0.2089], ["H", "4e", 0.0968, 0.0671, 0.0493], ["H", "4e", 0.3441, 0.6391, 0.9838], ["O", "4e", 0.272, 0.745, 0.0114], ["O", "4e", 0.4281, 0.0147, 0.4387], ["F", "4e", 0.3887, 0.6415, 0.7353], ["F", "4e", 0.4667, 0.087, 0.3382]], "relaxed_in": "r²SCAN+rVV10", "starting_structure": "a measured one from the Crystallography Open Database"}, "values": {"electron_mass_mₑ": 3.4, "electron_masses_by_direction_mₑ": {"along b": 1.5, "along a": 4.7, "along c": "over 50"}, "electron_density_of_states_mass_mₑ": 4.0, "effective_density_of_conduction_states_at_300_K_per_cm3": 2e+20, "conduction_bottom_at": "zone-boundary point k = (0.5, 0.5, 0)", "distance_to_the_next_conduction_band_eV": 0.0, "hole_mass_mₑ": 4.9, "hole_masses_by_direction_mₑ": {"along a": 1.8, "along c": 38, "along b": "over 50"}, "hole_density_of_states_mass_mₑ": 9.3, "effective_density_of_valence_states_at_300_K_per_cm3": 7.1e+20, "valence_top_at": "near k = (0, 0.33, 0)", "distance_to_the_next_valence_band_eV": 0.0}, "ground_state": {"method": "r²SCAN+rVV10", "program": "dft", "energy_above_hull_meV_per_atom": 263, "magnetic_order": "none"}, "notes_on_the_results": {"notes": ["Electrons, whose edge lies at the zone-boundary point k = (0.5, 0.5, 0): 1.52 mₑ along b, 4.65 along a and over 2400 along c, with a harmonic mean of 3.44. Their density-of-states mass, with all bands and valleys, is 4.04 mₑ. Two bands meet at the edge, to within 5 meV.", "Holes, whose edge lies at a point near k = (0, 0.33, 0): 1.75 mₑ along a, 37.5 along c and 78 along b, with a harmonic mean of 4.90. Their density-of-states mass, with all bands and valleys, is 9.31 mₑ. At the edge's own wavevector, the next band lies 0.02 eV lower. Among the states within 0.1 eV of the edge, that vertical distance falls to zero.", "The remaining notes are on the crystal's structure and ground state.", "Its volume ends 9% smaller than in the measured structure from which it began. The calculation leaves out thermal and zero-point expansion."], "on_the_method": {"known_error": "We have no test on crystals of molecules or on bands as narrow as its electrons' and holes', whose masses depend strongly on the functional, and whose real carriers often hop as small polarons."}}, "run_times": {"this_property": ["r²SCAN+rVV10 single point with band energies, 6 runs (60 atoms, 24 k-points): from 5 s (bands at 2 k-points) to 1.8 min (bands at 320 k-points) on 16 vCPUs, summing to 4.7 min.", "BoltzTraP2, band interpolation and Boltzmann transport (60 atoms, 12 bands, 429 irreducible k-points): 5 s on 4 vCPUs (Intel Xeon).", "Together these used 75 vCPU-minutes."]}}